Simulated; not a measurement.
{"material": "amorphous Y₄₁Si₂₂Lu₂₁Hf₁₆ oxide", "nominal_atomic_percent": {"Hf": 5.95, "Lu": 7.81, "O": 62.83, "Si": 8.18, "Y": 15.24}, "how_its_cells_were_made": "The learned potential PET-MAD-S 1.6 cooled 6 melts of about 100 atoms (starting temperature 3600 to 4200 K) at 80 to 250 K/ps, with its pressure corrected to DFT's, to 45% of their starting temperature, and then to 300 K in a few ps. VASP, in r²SCAN+rVV10 without spin, then relaxed each glass's atoms and volume at 0 K. Springs kept the hot anions from pairing. So fast a quench leaves more disorder than a real glass has, and the composition may really crystallise or unmix.", "cell": "Number 5 of 6. One cell's values scatter about the glass's.", "atoms_in_the_cell": {"Hf": 6, "Lu": 7, "O": 63, "Si": 9, "Y": 15}, "structure": {"method": "A learned potential's quench, last relaxed in r²SCAN+rVV10 by our DFT code.", "cubic_cell_side_angstrom": 10.997, "positions_angstrom": {"Hf": [[3.65, 0.64, 5.02], [8.14, 7.38, 6.52], [0.22, 1.89, 9.01], [0.74, 10.51, 10.8], [3.86, 10.26, 2.01], [3.19, 6.58, 2.2]], "Lu": [[5.39, 6.27, 7.34], [10.64, 7.65, 0.46], [8.51, 2.13, 0.03], [9.02, 1.14, 5.85], [3.9, 4.52, 4.73], [4.98, 9.81, 7.6], [1.15, 9.13, 3.18]], "O": [[5.62, 10.22, 0.81], [6.22, 8.3, 3.16], [6.54, 1.66, 2.25], [9.19, 1.63, 2.09], [3.25, 10.08, 6.19], [10.0, 0.6, 10.13], [6.98, 6.26, 4.9], [9.66, 5.88, 6.55], [10.84, 10.24, 4.87], [6.19, 9.15, 9.52], [9.96, 8.67, 6.77], [0.63, 3.76, 2.16], [0.94, 6.58, 10.18], [1.83, 3.15, 9.57], [4.83, 0.27, 9.31], [2.17, 3.83, 5.86], [1.47, 8.15, 6.64], [7.93, 4.02, 1.02], [2.85, 5.38, 0.59], [10.34, 0.59, 7.53], [10.88, 2.48, 4.82], [10.9, 7.72, 4.29], [7.89, 2.57, 4.34], [4.89, 10.71, 3.74], [7.32, 6.28, 2.18], [8.55, 8.22, 10.98], [8.18, 2.83, 6.93], [1.67, 0.41, 9.0], [4.45, 5.55, 9.09], [4.93, 5.96, 3.32], [2.69, 10.16, 0.32], [7.35, 5.64, 7.41], [7.68, 10.84, 6.92], [9.08, 4.85, 3.47], [5.17, 0.76, 6.36], [2.03, 6.08, 7.9], [1.08, 1.42, 0.49], [2.37, 5.42, 3.62], [8.3, 8.01, 8.43], [10.99, 9.05, 9.48], [8.5, 8.55, 4.81], [7.29, 3.27, 9.49], [9.46, 6.13, 9.59], [3.17, 8.57, 2.88], [4.41, 7.51, 0.73], [10.1, 3.28, 10.02], [5.01, 4.08, 6.67], [0.18, 3.14, 7.37], [4.38, 2.51, 3.84], [8.12, 0.16, 3.96], [4.04, 1.31, 1.48], [3.71, 6.47, 5.94], [2.25, 0.14, 3.27], [5.05, 3.7, 1.49], [6.23, 8.31, 6.55], [9.9, 5.84, 1.36], [0.03, 9.61, 1.43], [3.76, 8.02, 8.03], [7.34, 0.47, 10.1], [1.17, 7.15, 1.99], [1.88, 1.34, 6.1], [6.84, 6.42, 10.24], [4.55, 2.9, 9.29]], "Si": [[8.55, 5.15, 1.96], [10.07, 8.83, 5.13], [0.98, 2.73, 5.98], [8.2, 7.13, 9.8], [6.35, 6.72, 3.47], [2.74, 7.24, 6.96], [7.92, 1.53, 3.11], [5.99, 10.59, 10.25], [5.01, 2.34, 2.31]], "Y": [[8.14, 4.42, 5.36], [3.12, 6.98, 10.05], [3.21, 1.49, 10.4], [8.91, 4.3, 8.42], [6.09, 2.25, 7.79], [0.44, 1.74, 2.61], [5.75, 4.43, 10.61], [0.24, 5.61, 3.38], [6.43, 8.11, 0.83], [6.63, 9.85, 4.79], [0.85, 4.49, 0.16], [1.17, 10.35, 6.98], [8.86, 10.23, 8.71], [3.11, 4.07, 8.03], [0.01, 7.1, 8.13]]}}, "density": {"method": "The volume that VASP's r²SCAN+rVV10 gave after the learned potential's quench.", "known_error": "It was 4% from the measured density (root mean square) in 45 oxide glasses and dense films.", "g_per_cm3": 6.11}, "thermal_conductivity": {"method": "Calculated by the harmonic theory of Allen and Feldman, in r²SCAN+rVV10 without spin, by our plane-wave PAW DFT code. That relaxed the cell's atoms again at its volume, to 0.003 eV/Å, and found its force constants by perturbation theory, at 500 eV and Γ. They were interpolated to 4×4×4 wavevectors, with the long-ranged forces of the Born charges. A mode's diffusivity sums its couplings to the others by the heat flux, and we gave that sum's delta function a Gaussian's standard deviation of 1.1 meV, which is four spacings of the lower half of the modes. The modes have Bose–Einstein statistics, and the structure is frozen at every temperature. Anharmonicity, the long free paths of sound waves, any electrons' heat and a film's interfaces are left out.", "known_error": "It usually reads low, and it failed its check on films. For about 55 bulk oxide glasses at room temperature, it gave a median 0.8 of the measured value, and 0.65 to 1.1 for eight in ten. About a quarter of those were measured as diffusivities, which we multiplied by our own heat capacities. For 19 oxide and nitride films the median was 0.8 too, but that range was 0.5 to 1.6, and it predicted the changes between one laboratory's films no better than assuming none. In–Zn and In–Ga–Zn oxides read 0.45 to 0.75, and no oxide of Hf or Zr could be checked. Other temperatures are nearly unchecked, and the cold values can be much lower still, as Si₃N₄'s was at 100 K.", "at_300_k_w_per_m_k": 0.734, "along_x_y_and_z_at_300_k_w_per_m_k": [0.794, 0.712, 0.695], "by_temperature_w_per_m_k": {"100 K": 0.387, "150 K": 0.524, "200 K": 0.62, "250 K": 0.687, "300 K": 0.734, "400 K": 0.791, "500 K": 0.823, "600 K": 0.843}}, "dielectric_response": {"method": "Perturbation theory in r²SCAN+rVV10 by our DFT code, on a shifted 2×2×2 mesh, with the ions' part from the harmonic modes at Γ. One soft mode can dominate that part in a cell.", "known_error": "These weren't themselves checked against measurements. In 356 oxide cells both constants were a median 2% above those of a method in VASP, whose static constant erred by about 25% against measured oxides. That one was 1.6 to 1.8 times too high for five of nine films with much La or Zr, and only 0.4 to 0.6 of the four highest measured constants, those of Nb₂O₅, SrTa₂O₆, LaLuO₃ and a bismuth borate.", "electronic_dielectric_constant": 3.58, "static_dielectric_constant": 15.2, "mean_born_charges_e": {"Hf": 4.67, "Lu": 3.57, "O": -2.2, "Si": 3.28, "Y": 3.74}}, "notes_on_the_results": {"remarks": ["1 of the 6 melts showed Bragg peaks at first, and ended amorphous only when cooled again, faster."]}, "run_times": ["r²SCAN+rVV10 relaxation, perturbation theory with a field and Allen–Feldman sums in our DFT code (100 atoms): 636 s on 16 vCPUs (AMD EPYC)."]}